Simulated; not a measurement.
{"formula": "C", "space_group": "Fd-3m", "property": "relaxed structure and ground state", "method": {"name": "r²SCAN+rVV10", "program": "dft", "in_general": "The crystal is relaxed with density functional theory in a plane-wave PAW code, using r²SCAN+rVV10, with spin. That is r²SCAN, a meta-GGA functional, with the nonlocal rVV10 term for dispersion forces. DFT starts from a learned potential's guess (PET-MAD or PET-OMat) where that lies near the starting structure, and from the starting structure too where the guess goes far. A few collinear magnetic orders are tried wherever a moment survives, and the relaxation keeps the starting symmetry unless such an order lowers it. All this is at 0 K, for perfectly ordered crystals, without zero-point energy, spin–orbit coupling or a Hubbard U."}, "structure": {"origin_choice": 2, "cell": {"a": 3.558}, "sites": [["C", "8a", 0.125, 0.125, 0.125]], "relaxed_in": "r²SCAN+rVV10", "starting_structure": "a measured one from the Crystallography Open Database", "before_relaxation": {"space_group": "Fd-3m", "origin_choice": 2, "cell": {"a": 3.567}, "sites": [["C", "8a", 0.125, 0.125, 0.125]]}}, "values": {"volume_Å3_per_atom": 5.63, "density_g_per_cm3": 3.54, "formation_energy_eV_per_atom": 0.072, "cohesive_energy_eV_per_atom": 7.64, "band_gap_eV": 4.34, "least_direct_gap_eV": 5.89, "magnetic_order": "none"}, "measured": ["Measured at 293 K: a = 3.567 Å (Houben et al., Journal of Applied Crystallography, 2023; COD 2300702). The relaxed volume is 0.8% smaller."], "notes_on_the_results": {"notes": ["Relaxed C: space group Fd-3m, 2 atoms in the primitive cell, 5.63 Å³ per atom, 3.54 g/cm³", "Neighbours: C has 4 C at 1.54 Å.", "Formation energy: 0.072 eV per atom, from graphite (space group P6_3/mmc).", "Magnetism: no moments survive from a start with parallel spins.", "Band gap (r²SCAN+rVV10): 4.34 eV, indirect, from Γ to a point near k = (0.73, 0, 0). The least direct gap is 5.89 eV, at Γ. Here k is in the reciprocal axes of the conventional cell."]}, "run_times": {"this_calculation": ["r²SCAN+rVV10 single point, 2 runs (2 atoms): 2 s (9×9×9 k-mesh, spin-polarised) and 3 s (15×15×15 k-mesh) on 4 vCPUs (Intel Xeon).", "r²SCAN+rVV10 relaxation (2 atoms, 9×9×9 k-mesh, 4 steps): 2 s on 4 vCPUs (Intel Xeon).", "r²SCAN+rVV10 single point with band energies, 2 runs (2 atoms, 9×9×9 k-mesh): 1 s (bands at 8 k-points) and 5 s (bands at 146 k-points) on 4 vCPUs (Intel Xeon).", "Together these used 52 vCPU-seconds."]}}